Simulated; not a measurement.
{"material": "amorphous Ti₁₈Si₉Te₇₃ oxide", "family": "optical oxide films and glasses", "design": {"base": "Te", "second": "Ti", "second_percent": 18, "third": "Si", "third_percent": 9, "fourth": null, "fourth_percent": 0}, "nominal_atomic_percent": {"O": 66.67, "Si": 3.0, "Te": 24.33, "Ti": 6.0}, "method": "One cell of this glass, which learned potentials quenched from the melt and DFT then relaxed. One cell's values scatter about the glass's. Springs kept the hot anions from pairing. So fast a quench leaves more disorder than a real glass has, and the composition may really crystallise or unmix. VASP then calculated the cells in r²SCAN+rVV10 at one k-point, without spin. A cell counts as relaxed if no force is over 0.15 eV/Å. A learned potential proposes how the ions follow a strain or a field, and directions in which it slides are pinned. That can leave one cell's modulus a fifth too high. The moduli are Voigt's averages, an upper bound. Neighbours are counted within 1.32 times the cation's usual distance to its three nearest anions, and their means are over the cations. The mean bond length averages each kind of bond's median. The formation energy is from the elements' crystals and molecules, whose runs had their own cutoff and k-meshes, with no correction. The electrons' responses are plain r²SCAN's. The spectrum is of independent electrons on a finer mesh, with the empty bands raised by HSE06's shift. Tauc's line is fitted where α is 30,000 to 200,000 per cm, and no gap is given where it ends well below the cells' lowest transitions. The index is at 633 nm, from ε∞ in a finite field, with that spectrum's dispersion.", "check_against_measurements": {"summary": "Against measurements on dense films and bulk glasses of oxides and oxynitrides, this method's mean error, and its root-mean-square error in a change, were: density 1% low and 5% (45 cases); Young's modulus 18% low and 21% (29 cases); index 1% high and 3% (34 cases); dielectric constant κ 3% low and 37% (76 cases); Tauc gap 13% low and 23% (31 cases, and 1 with no value). Over amorphous materials of all sorts, they were 1% high and 2% for 50 bond lengths, and 1% high and 13% for 53 coordination numbers. No formation energy or thermal conductivity was compared.", "properties": {"density": {"bar": "met", "least_change_taken_as_resolved": "12%"}, "Young's modulus": {"bar": "missed, with an error in a change of 21% (23% among films), against a bar of 11% and 64% for predicting no change", "least_change_taken_as_resolved": "26%"}, "refractive index": {"bar": "missed, with an error in a change of 4.1% among films, against a bar of 3.5% and 19% for predicting no change", "least_change_taken_as_resolved": "7%"}, "dielectric constant κ": {"bar": "missed, with an error in a change of 37% (45% among films), against a bar of 15% and 90% for predicting no change", "least_change_taken_as_resolved": "57%"}, "Tauc gap": {"bar": "missed, with an error in a change of 23%, against a bar of 9% and 39% for predicting no change", "least_change_taken_as_resolved": "26%"}, "mean bond length": {"bar": "missed, with an error in a change of 2.7% among films, against a bar of 2% and 22% for predicting no change", "least_change_taken_as_resolved": "4%"}, "mean coordination number": {"bar": "missed, with an error in a change of 13% (15% among films), against a bar of 10% and 69% for predicting no change", "least_change_taken_as_resolved": "17%"}}}, "atoms_in_the_cell": {"O": 66, "Si": 3, "Te": 24, "Ti": 6}, "density_g_per_cm3": 5.032, "youngs_modulus_gpa": 48.214, "mean_coordination": 4.273, "mean_bond_length_angstrom": 1.92, "formation_energy_ev_per_atom": -1.652, "static_dielectric_constant": 20.34, "refractive_index": 2.163, "tauc_gap_ev": 3.458, "bulk_modulus_gpa": 37.431, "shear_modulus_gpa": 18.756, "electronic_dielectric_constant": 4.41, "hse06_gap_between_levels_at_gamma_ev": 3.34, "failures": [], "structure_from_the_learned_potential": {"cubic_cell_side_angstrom": 11.245, "positions_angstrom": {"O": [[1.249, 2.588, 2.73], [4.909, 10.38, 3.526], [6.808, 4.599, 2.724], [5.137, 7.035, 2.396], [9.424, 4.059, 3.581], [5.492, 7.228, 6.77], [9.803, 11.019, 6.436], [1.214, 7.963, 6.959], [6.523, 5.577, 0.323], [7.611, 1.702, 9.814], [8.08, 3.174, 0.652], [4.535, 7.337, 9.219], [5.018, 10.886, 10.171], [2.107, 10.988, 6.046], [9.408, 3.819, 9.847], [2.611, 3.984, 6.413], [9.036, 8.79, 4.677], [11.018, 5.621, 7.702], [11.207, 5.635, 2.289], [3.517, 3.793, 9.179], [3.459, 3.599, 3.834], [2.342, 11.05, 10.021], [0.818, 3.411, 9.11], [9.535, 7.963, 2.168], [11.136, 3.173, 6.363], [1.835, 10.882, 3.484], [11.177, 9.839, 10.182], [7.498, 9.798, 2.55], [7.143, 2.239, 3.311], [5.408, 9.688, 6.189], [8.51, 2.265, 5.422], [8.808, 10.579, 9.092], [0.431, 5.533, 10.773], [2.126, 5.961, 8.758], [9.759, 2.052, 8.046], [8.541, 6.353, 9.376], [6.439, 9.353, 8.663], [2.091, 3.205, 0.313], [6.736, 4.276, 9.293], [5.503, 1.555, 8.74], [1.088, 8.274, 4.193], [6.227, 0.924, 1.305], [9.06, 7.343, 6.835], [7.421, 10.489, 11.035], [3.38, 9.515, 8.022], [10.7, 2.963, 0.789], [10.185, 6.35, 4.644], [4.843, 5.71, 4.684], [0.913, 0.803, 0.781], [11.214, 1.107, 4.79], [3.174, 5.664, 11.218], [9.704, 10.496, 0.93], [7.392, 10.921, 4.936], [3.073, 10.277, 1.071], [7.531, 6.54, 4.904], [7.175, 0.334, 7.443], [9.104, 5.904, 0.636], [3.537, 8.088, 5.183], [8.74, 4.503, 7.192], [2.596, 6.344, 3.209], [6.671, 8.208, 0.524], [2.016, 8.253, 10.354], [3.114, 1.0, 8.06], [0.779, 4.574, 4.404], [5.434, 3.546, 6.951], [0.927, 9.105, 1.648]], "Si": [[10.65, 5.108, 3.728], [8.957, 7.261, 5.172], [0.91, 2.378, 1.184]], "Te": [[4.094, 5.248, 2.907], [8.141, 10.153, 6.602], [5.478, 11.221, 5.069], [0.565, 7.102, 8.522], [2.594, 9.302, 2.635], [6.129, 10.162, 1.189], [1.937, 10.689, 8.035], [0.591, 10.571, 4.938], [6.395, 2.825, 1.612], [3.979, 4.687, 7.435], [6.972, 6.78, 1.755], [10.757, 6.786, 0.87], [7.809, 6.066, 7.639], [9.294, 9.486, 10.541], [9.402, 9.744, 2.755], [6.958, 2.745, 8.132], [5.469, 7.582, 4.906], [1.985, 6.969, 5.163], [1.812, 2.957, 4.587], [3.875, 1.151, 9.878], [1.947, 4.522, 10.145], [3.656, 7.541, 10.871], [9.415, 2.121, 10.726], [7.692, 3.78, 4.422]], "Ti": [[8.018, 5.002, 10.574], [9.982, 1.708, 6.229], [6.784, 11.16, 9.304], [5.001, 8.67, 7.917], [1.262, 10.363, 0.19], [10.585, 3.791, 7.97]]}}, "structure_relaxed_by_dft": {"cubic_cell_side_angstrom": 11.4, "positions_angstrom": {"O": [[1.043, 2.501, 2.771], [5.178, 10.896, 3.512], [6.964, 4.391, 2.732], [5.434, 7.207, 2.386], [9.543, 3.964, 3.593], [5.993, 7.54, 6.749], [9.985, 11.233, 6.556], [1.125, 7.975, 7.085], [6.662, 5.627, 0.316], [7.562, 1.683, 9.908], [8.096, 3.152, 0.674], [4.497, 7.522, 9.166], [5.073, 11.286, 10.392], [2.032, 10.966, 6.241], [9.443, 3.795, 10.059], [2.806, 4.265, 6.204], [9.345, 8.888, 4.736], [10.986, 5.768, 8.041], [11.248, 5.581, 2.258], [3.555, 3.67, 8.962], [3.289, 3.873, 3.455], [2.342, 11.381, 10.209], [0.803, 3.551, 9.285], [9.689, 8.028, 2.2], [11.247, 3.345, 6.563], [1.935, 11.172, 3.628], [11.269, 9.933, 10.46], [7.637, 9.79, 2.687], [7.225, 2.122, 3.533], [5.098, 9.973, 6.151], [8.691, 2.299, 5.538], [8.883, 10.654, 9.2], [0.39, 5.597, 10.946], [2.147, 6.012, 8.849], [9.936, 2.079, 8.205], [8.403, 6.441, 9.384], [6.22, 9.634, 8.641], [1.922, 2.857, 0.269], [6.795, 4.232, 9.419], [5.501, 1.513, 8.646], [1.409, 8.667, 4.485], [7.044, 0.791, 1.417], [8.982, 7.272, 6.767], [7.421, 10.493, 11.053], [3.341, 9.705, 8.262], [10.712, 2.755, 0.819], [10.138, 6.318, 4.594], [5.033, 5.782, 4.568], [0.766, 0.547, 0.928], [0.168, 1.243, 5.121], [3.456, 6.475, 0.337], [9.604, 10.536, 0.941], [7.526, 10.825, 5.152], [3.152, 10.519, 1.161], [7.513, 6.873, 4.619], [7.335, 0.312, 7.56], [9.238, 6.03, 0.451], [3.654, 7.729, 5.948], [8.874, 4.481, 7.349], [2.802, 6.748, 3.34], [7.021, 8.318, 0.583], [2.16, 8.668, 10.607], [3.072, 0.993, 8.125], [0.693, 4.58, 4.412], [5.581, 3.638, 6.986], [1.062, 9.257, 1.809]], "Si": [[10.719, 5.088, 3.718], [8.997, 7.36, 5.11], [0.79, 2.151, 1.204]], "Te": [[4.141, 5.592, 2.749], [8.389, 10.309, 6.85], [5.687, 0.061, 5.197], [0.644, 7.123, 8.738], [2.698, 9.603, 2.752], [6.397, 10.343, 1.298], [1.907, 10.856, 8.235], [0.618, 10.808, 4.999], [6.56, 2.662, 1.773], [4.061, 4.746, 7.473], [7.22, 6.836, 1.706], [10.948, 6.756, 0.821], [7.826, 5.988, 7.634], [9.382, 9.571, 10.68], [9.559, 9.778, 2.799], [6.967, 2.723, 8.214], [5.565, 7.618, 4.91], [1.95, 7.124, 5.391], [1.877, 3.081, 4.427], [3.876, 1.307, 9.891], [2.039, 4.468, 10.393], [3.934, 8.07, 10.929], [9.375, 2.101, 10.934], [7.848, 3.717, 4.476]], "Ti": [[8.051, 5.069, 10.621], [10.193, 1.815, 6.404], [6.761, 11.288, 9.415], [4.901, 8.798, 7.8], [1.372, 10.374, 0.19], [10.718, 3.866, 8.194]]}}, "run_times": ["melt and quench on the learned potential PET-MAD-S 1.6 (with VASP's single points, to correct its pressure), 6 runs (99 to 102 atoms): 4,023 to 10,634 s each on 4 vCPUs (AMD EPYC, Intel Xeon).", "r²SCAN+rVV10 relaxation in VASP, 6 runs (99 to 102 atoms): 638 to 6,025 s each on 16 vCPUs (AMD EPYC, Intel Xeon).", "r²SCAN response to a field in VASP, 4 runs (99 to 102 atoms): 1,333 to 1,956 s each on 16 vCPUs (AMD EPYC, Intel Xeon).", "r²SCAN+rVV10 force constants in VASP, 4 runs (99 to 102 atoms): 480 to 849 s each on 16 vCPUs (AMD EPYC, Intel Xeon).", "r²SCAN+rVV10 elastic constants in VASP, 6 runs (99 to 102 atoms): 716 to 1,315 s each on 16 vCPUs (AMD EPYC, Intel Xeon).", "HSE06 levels in VASP, 4 runs (99 to 102 atoms): 132 to 246 s each on 16 vCPUs (AMD EPYC, Intel Xeon).", "r²SCAN optical spectrum in VASP, 4 runs (99 to 102 atoms): 394 to 888 s each on 16 vCPUs (AMD EPYC, Intel Xeon)."]}